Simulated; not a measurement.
{"material": "amorphous Y₀.₉Ga₀.₁O₁.₅ on monolayer MoS₂", "family": "amorphous insulators on monolayer channels", "design": {"channel": "MoS2", "host": "Y", "guest": "Ga", "share": 0.1, "nitrogen": 0}, "what": "one cell of amorphous Y₀.₉Ga₀.₁O₁.₅", "formula": "Ga4Y36O60", "method": "Quenched from the melt with the learned potential PET-MAD, which also gave the vibrations, and relaxed with its cell in r²SCAN (our DFT code). The gap with vibrations is from one snapshot, so its difference from the gap at rest is noisy. A gap is at Γ. It passes over one filled level for every 20 anions, and up to as many empty ones that are spread over fewer than ten atoms. The optical permittivity is from r²SCAN in VASP.", "check_against_measurements": {"summary": "This method failed its check, against 20 barriers for holes by photoemission on MoS₂ and WS₂ of one or more layers. A change of insulator was 1.31 eV off (root mean square), where 0.5 was allowed and predicting no change gives 1.28. The values were 1.0 eV off, and the worst, one each of TiO₂ and ZnO, 2.5 eV. Three changes of channel on silica were 0.95 eV off, against 0.57. Six conduction edges by internal photoemission were from 0.4 eV too low to 1.4 eV too high. These figures are from before hydrogen was tethered to the anions in the melt. The channel's gap, which the barrier for electrons subtracts, is unchecked, as are the density, the permittivity and the bonds.", "properties": {}}, "caveats": ["By our own rule, a cell is partly crystallised if its cations' strongest Bragg peak is over half a perfect crystal's. Glassy ones have 0.15 to 0.4 of it, and some lie between.", "The hybrid's gaps of these glasses can miss those of real films by about 2 eV either way. Silica's is 9.9 eV against a measured 8.9 (Afanas'ev and Stesmans, 2000)."], "quench_ps": 13.8, "partly_crystallised": true, "density_g_cm3": 4.998, "optical_permittivity_zz": 3.782, "gap_ev": {"r2scan": 3.913, "hse06": 4.911, "dielectric_dependent_pbe0": 5.772, "dielectric_dependent_pbe0_with_vibrations": 5.573}, "cations": {"Ga": {"anions_around": 4.0, "median_bond_angstrom": 1.844}, "Y": {"anions_around": 6.194, "median_bond_angstrom": 2.299}}, "largest_force_left_ev_angstrom": 0.024, "structure_from_learned_potential": {"lattice_angstrom": [[11.399, 0.0, 0.0], [0.0, 11.399, 0.0], [0.0, 0.0, 11.399]], "sites_fractional": [["O", 0.1183, 0.6537, 0.8183], ["Y", 0.548, 0.1561, 0.5917], ["Y", 0.4741, 0.0233, 0.8579], ["Y", 0.6586, 0.3104, 0.3524], ["O", 0.2304, 0.435, 0.8457], ["O", 0.5144, 0.5374, 0.685], ["O", 0.3847, 0.1904, 0.928], ["Y", 0.293, 0.2477, 0.7613], ["Y", 0.9826, 0.9097, 0.0493], ["Y", 0.2248, 0.6557, 0.4252], ["O", 0.9668, 0.0506, 0.3763], ["O", 0.8454, 0.3294, 0.2773], ["Y", 0.6851, 0.5921, 0.6083], ["Y", 0.2303, 0.1342, 0.0342], ["O", 0.622, 0.1459, 0.951], ["O", 0.8379, 0.6999, 0.7039], ["O", 0.3921, 0.0934, 0.698], ["O", 0.3067, 0.6019, 0.5973], ["Y", 0.9064, 0.6216, 0.8732], ["O", 0.9152, 0.5682, 0.26], ["Y", 0.8044, 0.469, 0.1267], ["Ga", 0.5565, 0.4166, 0.7788], ["O", 0.1586, 0.1006, 0.6395], ["O", 0.1403, 0.839, 0.4964], ["O", 0.3457, 0.693, 0.9067], ["Y", 0.9856, 0.4425, 0.387], ["O", 0.4748, 0.3107, 0.6899], ["Y", 0.422, 0.1107, 0.3141], ["O", 0.5917, 0.1627, 0.2135], ["Y", 0.8572, 0.3665, 0.6349], ["O", 0.5916, 0.4916, 0.4495], ["O", 0.6317, 0.005, 0.6914], ["Y", 0.9634, 0.7706, 0.5696], ["O", 0.1167, 0.285, 0.0961], ["O", 0.6762, 0.8696, 0.2007], ["O", 0.1368, 0.782, 0.033], ["O", 0.6119, 0.8915, 0.9393], ["Y", 0.7447, 0.869, 0.779], ["O", 0.3176, 0.9523, 0.9627], ["O", 0.2307, 0.5409, 0.0829], ["O", 0.5795, 0.3845, 0.9294], ["Y", 0.9736, 0.195, 0.2008], ["Y", 0.1956, 0.8362, 0.854], ["O", 0.1331, 0.5373, 0.3077], ["Y", 0.5239, 0.5672, 0.2831], ["O", 0.4921, 0.712, 0.1441], ["Ga", 0.8012, 0.6262, 0.3581], ["O", 0.4317, 0.9469, 0.2022], ["O", 0.9745, 0.2733, 0.5249], ["Ga", 0.5274, 0.8307, 0.2573], ["O", 0.843, 0.8025, 0.9493], ["O", 0.7151, 0.4323, 0.7384], ["Y", 0.6738, 0.7314, 0.0508], ["O", 0.0577, 0.5975, 0.5288], ["O", 0.4663, 0.0042, 0.4817], ["O", 0.3562, 0.4999, 0.3549], ["O", 0.2374, 0.3512, 0.5916], ["O", 0.1321, 0.2016, 0.8696], ["O", 0.5266, 0.7523, 0.3959], ["Y", 0.2348, 0.3969, 0.2182], ["O", 0.9745, 0.4503, 0.7698], ["O", 0.7477, 0.5771, 0.9752], ["O", 0.0505, 0.9542, 0.8781], ["O", 0.8103, 0.7644, 0.4438], ["O", 0.8993, 0.9478, 0.6542], ["Y", 0.3264, 0.8036, 0.0951], ["Y", 0.0724, 0.6494, 0.1653], ["Y", 0.2909, 0.9756, 0.5724], ["Y", 0.6063, 0.8838, 0.52], ["O", 0.3467, 0.2345, 0.1742], ["Y", 0.0485, 0.3676, 0.9416], ["Y", 0.4216, 0.6959, 0.7266], ["O", 0.982, 0.5329, 0.0293], ["Y", 0.1487, 0.2146, 0.4836], ["O", 0.9799, 0.8218, 0.2293], ["Y", 0.5074, 0.2761, 0.0677], ["O", 0.8241, 0.515, 0.4875], ["O", 0.7042, 0.6279, 0.229], ["Y", 0.8331, 0.9198, 0.3057], ["Y", 0.6658, 0.0311, 0.0944], ["O", 0.8576, 0.2012, 0.7458], ["Y", 0.1281, 0.933, 0.3167], ["O", 0.7215, 0.0065, 0.4355], ["O", 0.7199, 0.2445, 0.5314], ["O", 0.3277, 0.8567, 0.7137], ["O", 0.2459, 0.0686, 0.3964], ["O", 0.4793, 0.2564, 0.4352], ["O", 0.6037, 0.7606, 0.6723], ["Y", 0.1453, 0.5118, 0.6783], ["O", 0.8505, 0.0379, 0.1374], ["O", 0.597, 0.4102, 0.1916], ["O", 0.1038, 0.0374, 0.1479], ["Y", 0.7453, 0.2763, 0.8844], ["Y", 0.8512, 0.1018, 0.5319], ["Ga", 0.2332, 0.5768, 0.9274], ["O", 0.8705, 0.3045, 0.0191], ["Y", 0.0166, 0.0902, 0.7612], ["O", 0.2302, 0.771, 0.2637], ["O", 0.1016, 0.3002, 0.322], ["Y", 0.4179, 0.4334, 0.53]]}, "structure_after_r2scan": {"lattice_angstrom": [[11.446, -0.204, 0.101], [-0.204, 11.357, -0.279], [0.101, -0.279, 11.359]], "sites_fractional": [["O", 0.1205, 0.6545, 0.8176], ["Y", 0.5464, 0.16, 0.5895], ["Y", 0.4709, 0.0235, 0.8523], ["Y", 0.6626, 0.3131, 0.3529], ["O", 0.2266, 0.4369, 0.8412], ["O", 0.5151, 0.5414, 0.6952], ["O", 0.3825, 0.1916, 0.9261], ["Y", 0.2923, 0.25, 0.7615], ["Y", 0.9845, 0.906, 0.051], ["Y", 0.2292, 0.6569, 0.4251], ["O", 0.9689, 0.0495, 0.3818], ["O", 0.8485, 0.3256, 0.2738], ["Y", 0.6859, 0.5916, 0.6111], ["Y", 0.226, 0.1335, 0.03], ["O", 0.6194, 0.1404, 0.9541], ["O", 0.8373, 0.6973, 0.7068], ["O", 0.3904, 0.0964, 0.6964], ["O", 0.3101, 0.6029, 0.5956], ["Y", 0.9068, 0.6201, 0.8728], ["O", 0.9167, 0.5649, 0.2615], ["Y", 0.8038, 0.4676, 0.1231], ["Ga", 0.5561, 0.4218, 0.7838], ["O", 0.155, 0.1005, 0.6385], ["O", 0.1404, 0.8376, 0.4972], ["O", 0.3451, 0.6977, 0.905], ["Y", 0.9866, 0.4424, 0.3854], ["O", 0.473, 0.3153, 0.6888], ["Y", 0.4196, 0.1124, 0.3125], ["O", 0.5913, 0.1637, 0.2147], ["Y", 0.8585, 0.3715, 0.6334], ["O", 0.5918, 0.4992, 0.45], ["O", 0.628, 0.0107, 0.6941], ["Y", 0.9634, 0.7673, 0.5716], ["O", 0.1095, 0.2856, 0.0957], ["O", 0.6731, 0.8716, 0.2014], ["O", 0.1374, 0.7823, 0.0329], ["O", 0.611, 0.886, 0.9375], ["Y", 0.7425, 0.8687, 0.7801], ["O", 0.3202, 0.9536, 0.9673], ["O", 0.2301, 0.5451, 0.0803], ["O", 0.5791, 0.379, 0.9298], ["Y", 0.9784, 0.1881, 0.2103], ["Y", 0.199, 0.8382, 0.8555], ["O", 0.1342, 0.5383, 0.3049], ["Y", 0.5264, 0.5673, 0.2837], ["O", 0.491, 0.7055, 0.1434], ["Ga", 0.8017, 0.623, 0.3591], ["O", 0.4353, 0.9442, 0.2013], ["O", 0.9734, 0.2777, 0.5199], ["Ga", 0.5239, 0.8302, 0.2577], ["O", 0.8408, 0.8044, 0.9493], ["O", 0.7132, 0.4327, 0.7368], ["Y", 0.6727, 0.7296, 0.0487], ["O", 0.0605, 0.5937, 0.5307], ["O", 0.4657, 0.0061, 0.478], ["O", 0.3574, 0.4977, 0.3537], ["O", 0.2402, 0.3492, 0.5918], ["O", 0.1319, 0.2032, 0.8697], ["O", 0.5155, 0.7539, 0.3944], ["Y", 0.235, 0.3984, 0.2147], ["O", 0.9759, 0.4512, 0.7699], ["O", 0.7495, 0.5744, 0.9763], ["O", 0.0592, 0.9587, 0.8831], ["O", 0.8133, 0.7637, 0.4472], ["O", 0.8972, 0.9452, 0.6582], ["Y", 0.3292, 0.8014, 0.0934], ["Y", 0.074, 0.6492, 0.1668], ["Y", 0.2899, 0.9767, 0.5713], ["Y", 0.5997, 0.8859, 0.5227], ["O", 0.3448, 0.2324, 0.1737], ["Y", 0.0444, 0.3669, 0.9412], ["Y", 0.4228, 0.701, 0.7258], ["O", 0.9817, 0.5362, 0.0261], ["Y", 0.1449, 0.2121, 0.4834], ["O", 0.9788, 0.8197, 0.2279], ["Y", 0.5092, 0.2718, 0.0693], ["O", 0.8233, 0.5135, 0.4861], ["O", 0.7075, 0.6323, 0.2304], ["Y", 0.8311, 0.9147, 0.307], ["Y", 0.6672, 0.0294, 0.0954], ["O", 0.8613, 0.1997, 0.7371], ["Y", 0.1266, 0.9306, 0.3178], ["O", 0.7219, 0.0017, 0.4399], ["O", 0.7205, 0.2456, 0.5308], ["O", 0.3351, 0.8636, 0.7143], ["O", 0.2471, 0.0673, 0.3988], ["O", 0.483, 0.2588, 0.4364], ["O", 0.6063, 0.7629, 0.6687], ["Y", 0.1464, 0.5095, 0.676], ["O", 0.8524, 0.0338, 0.142], ["O", 0.6053, 0.4087, 0.1931], ["O", 0.1059, 0.0372, 0.1535], ["Y", 0.7381, 0.2704, 0.8736], ["Y", 0.8488, 0.1033, 0.5397], ["Ga", 0.2298, 0.5805, 0.9259], ["O", 0.8616, 0.3092, 0.0035], ["Y", 0.0157, 0.0857, 0.7637], ["O", 0.2299, 0.7709, 0.2634], ["O", 0.1081, 0.2999, 0.3248], ["Y", 0.4178, 0.4339, 0.5302]]}, "run_times": ["r²SCAN and HSE06 on the channel in our DFT code, 2 runs (3 to 12 atoms): 8 to 30 s each on 16 vCPUs (AMD EPYC, Intel Xeon).", "melt, quench and vibrations of the glass with PET-MAD, 6 runs (100 atoms): 735 to 2,559 s each on 4 vCPUs (AMD EPYC, Intel Xeon).", "r²SCAN relaxation of the glass in our DFT code, 6 runs (100 atoms): 115 to 402 s each on 16 vCPUs (AMD EPYC, Intel Xeon).", "levels of the glass in our DFT code, once with HSE06 and twice with dielectric-dependent PBE0, 6 runs (100 atoms): 218 to 368 s each on 16 vCPUs (AMD EPYC).", "melt and quench of the film with PET-MAD, 16 runs (122 atoms): 1,410 to 2,651 s each on 4 vCPUs (AMD EPYC).", "relaxation of the sheet on the film with PET-MAD and D3, 16 runs (158 atoms): 392 to 1,080 s each on 4 vCPUs (AMD EPYC).", "r²SCAN+rVV10 relaxation of the stack in our DFT code, 16 runs (158 atoms): 68 to 136 s each on 16 vCPUs (AMD EPYC, Intel Xeon)."]}